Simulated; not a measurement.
{"formula": "Ca2Hf7O16", "space_group": "R-3", "property": "Seebeck coefficient against doping and temperature", "of": {"carriers": "holes"}, "method": {"name": "Boltzmann equation at a constant relaxation time, on HSE06's bands with spin–orbit coupling, as our own script fitted them to its levels and r²SCAN's", "program": "The DFT code and BoltzTraP2 26.3.1", "known_error": "In our only tests with gaps over 1 eV in r²SCAN, on three oxides and TiCoSb, whose gaps reach 2.2 eV, it fell short of all 14 measured coefficients, typically by a third. Our checks add no k-points between the lines that a note describes, so a value can occasionally be off by several times what they show, above all where many bands cross near an edge, as in a supercell."}, "notes": ["Each mass is that of one parabolic band with as many holes and the same conductivity or Seebeck coefficient.", "While one sign of carrier conducts, the coefficient depends on how the relaxation time changes with energy, and not on its length. The second set of values has scattering in proportion to the density of states, which in doped crystals missed measurements by more, nearly always falling short, and sometimes had the wrong sign.", "Doping only moves the Fermi level in the static crystal's bands, which is crude at 10²¹ per cm³. Phonon drag and polarons are left out, and whether the crystal can be so doped or so heated isn't calculated.", "The remaining notes are on the crystal's structure and ground state.", "The gap in r²SCAN is typically 20 to 30% too narrow, by our tests."], "caution": "Some of these results are doubtful; see the notes after them.", "structure": {"cell": {"a": 6.327, "c": 26.355}, "sites": [["Ca", "6c", 0, 0, 0.3333], ["Hf", "3a", 0, 0, 0], ["Hf", "18f", 0.0016, 0.3725, 0.8859], ["O", "6c", 0, 0, 0.238], ["O", "6c", 0, 0, 0.4263], ["O", "18f", 0.0076, 0.2882, 0.9596], ["O", "18f", 0.0135, 0.2876, 0.1361]], "relaxed_in": "r²SCAN", "starting_structure": "a calculated one from the Materials Project"}, "values": {"net_doping_per_cm3": [1e+18, 1e+19, 1e+20, 1e+21], "seebeck_coefficient_microvolt_per_K": {"300 K": [668, 469, 272, 86], "600 K": [732, 533, 335, 141], "900 K": [772, 574, 376, 182]}, "seebeck_coefficient_with_scattering_by_density_of_states_microvolt_per_K": {"300 K": [650, 452, 258, 79], "600 K": [709, 511, 313, 111], "900 K": [737, 539, 340, 138]}, "seebeck_coefficient_by_axis_microvolt_per_K": {"a": {"300 K": [671, 473, 275, 86], "600 K": [728, 529, 330, 132], "900 K": [760, 562, 364, 166]}, "c": {"300 K": [591, 393, 197, 114], "600 K": [833, 636, 448, 321], "900 K": [924, 726, 529, 332]}}, "conductivity_over_relaxation_time_1e18_per_ohm_m_s": {"300 K": [0.007, 0.07, 0.7, 6.8], "600 K": [0.0065, 0.065, 0.65, 6.1], "900 K": [0.0057, 0.056, 0.56, 5.2]}, "conductivity_over_relaxation_time_by_axis_1e18_per_ohm_m_s": {"a": {"300 K": [0.01, 0.1, 1.0, 10], "600 K": [0.0094, 0.094, 0.94, 8.8], "900 K": [0.0079, 0.078, 0.78, 7.0]}, "c": {"300 K": [0.00087, 0.0086, 0.075, 0.32], "600 K": [0.00075, 0.0075, 0.074, 0.88], "900 K": [0.0012, 0.012, 0.13, 1.5]}}, "fermi_level_below_the_valence_band_top_eV": {"300 K": [-0.14, -0.08, -0.02, 0.09], "600 K": [-0.33, -0.21, -0.09, 0.07], "900 K": [-0.54, -0.36, -0.18, 0.03]}, "conductivity_mass_in_electron_masses": {"300 K": [4.0, 4.0, 4.0, 4.1], "600 K": [4.3, 4.3, 4.3, 4.6], "900 K": [5.0, 5.0, 5.0, 5.4]}, "seebeck_mass_in_electron_masses": {"300 K": [3.9, 3.8, 3.8, 3.0], "600 K": [3.2, 3.2, 3.1, 2.8], "900 K": [2.9, 2.9, 2.9, 2.7]}, "highest_power_factor_over_relaxation_time_1e10_W_per_m_K2_s": {"300 K": 6.8, "600 K": 13, "900 K": 17}, "doping_at_that_power_factor_per_cm3": {"300 K": 4e+20, "600 K": 7e+20, "900 K": 1e+21}, "seebeck_coefficient_at_that_power_factor_microvolt_per_K": {"300 K": 164, "600 K": 172, "900 K": 182}, "gap_of_these_bands_eV": 5.98}, "ground_state": {"method": "r²SCAN", "program": "dft", "energy_above_hull_meV_per_atom": 3, "magnetic_order": "none"}, "notes_on_the_results": {"notes": ["The bands are r²SCAN's, corrected by a fit to HSE06's own levels at 34 k-points. Near the edges the fit misses a point that is left out of it by about 2 meV, on average.", "The bands have a gap of 5.98 eV, against a gap of 4.91 eV in r²SCAN with spin–orbit coupling.", "Within 0.3 eV of their top, the valence bands have maxima at the zone-boundary point k = (0, 0, 1.5) (one valley), at Γ (one valley, 0.21 eV lower) and at Γ (one valley, 0.28 eV lower). Here k is in the reciprocal axes of the conventional cell. Valleys with a barrier of under 15 meV between them count as one. Where two bands cross, the interpolation can make the crossing look like a valley.", "The sums count the calculated bands' states within 1.2 eV of the band edges, with BoltzTraP2's limit on the Fermi function's argument (fd._FD_XMAX) set to 60. For the second set, our script finds the mean squared velocity at each energy in bins of 0.005 meV, on up to eight randomly shifted k-meshes.", "BoltzTraP2 interpolated the bands from 306 k-points that symmetry leaves distinct, and misses further points near the edges by about 1 meV. The crystal's lattice planes lie up to 8.8 Å apart, so each k-point near a band edge was put on a line of 16 across the zone, at right angles to those planes. As a check, the sums were repeated with lines of half as many, and with a Fourier series that is smoother from one line to the next, each time with other random shifts. That changes the given tables of Seebeck coefficients and conductivities by 4% or less, with a coefficient's size taken as at least 86 μV/K and at most 500.", "The values without an axis are for grains of all orientations side by side. It can conduct under 5% as well along c as it does at best, so the coefficient there is of little use.", "The highest power factor is sought among the dopings of 10¹⁷ to 10²¹ per cm³ that give the coefficient the carriers' own sign, and leave the Fermi level within 0.5 eV of the gap. At 900 K it is still rising at one of those limits."]}, "run_times": {"this_property": ["r²SCAN+SOC single point with band energies, 9 runs (25 atoms, 32 k-points): from 17 s (bands at 4 k-points) to 4.0 min (bands at 49 k-points) on 16 vCPUs, summing to 20 min.", "Gaussian-process model of a hybrid's correction to the bands, 3 runs: 1 to 2 s each on 4 vCPUs (Intel Xeon), summing to 4 s.", "HSE06+SOC single point with band energies, 5 runs (25 atoms, 16 k-points, bands at 6 k-points, light settings): 2.4 to 2.9 min each on 32 vCPUs (AMD EPYC), summing to 13 min.", "BoltzTraP2, band interpolation and Boltzmann transport, 3 runs (25 atoms, 19 bands): from 27 s to 38 s (both of those: 306 irreducible k-points) on 4 vCPUs (AMD EPYC), summing to 98 s.", "BoltzTraP2, band interpolation and search for valleys (25 atoms, 19 bands, 64 irreducible k-points): 2 s on 4 vCPUs (AMD EPYC).", "Together these used 12 vCPU-hours."]}}